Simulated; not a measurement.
{"property": "binding energies and charge levels of a defect pair", "host": "4H-SiC", "formula": "SiC", "space_group": "P6_3mc", "defect": "Sc on a site of Si next to an interstitial C", "symbol": "Sc_Si–C_i", "method": "The defects' values and the gaps are calculated by DFT, and not measured. The main ones are the hybrid HSE06's, with r²SCAN's beside them where those were obtained. The program is the DFT code, a plane-wave PAW code, at 420 eV, with one mean-value k-point in each supercell. In every functional the cell is held at r²SCAN's lattice, and the host's sites and the distances between them are r²SCAN's. At each charge r²SCAN relaxed many starts in the small cell (sites, bonds made or broken, spins and random moves), and the best of those in the main cell. HSE06 then relaxed the best few at the charges that might be stable, with further starts where a carrier might settle on one atom. In the main cell the lowest states' energies add r²SCAN's change from that k-point to a 2×2×2 mesh. Charged cells have Kumagai and Oba's correction (Phys. Rev. B 89, 195205), by our own code, with the static permittivity. Band edges are the perfect crystal's in the same functional, a hybrid's from a coarse mesh plus r²SCAN's change to a fine one, and they aren't shifted to the measured gap. As a check of the size, r²SCAN's lowest structures were relaxed again in the large cell. There is no spin–orbit coupling, dispersion term or vibrational energy. Each run's spin is collinear and fixed. Open shells with no net spin were tried only on dangling bonds in a covalent crystal, or where some moments had turned over by themselves. Holes on separate anions were mostly tried only with parallel spins, so their net spin is undecided.", "known_error": "Against 60 measured levels of pairs, most of them in Si and none a deep one in an oxide, this method's HSE06 missed by 0.09 eV on average and by at most 0.42, so close levels or spins may be in the wrong order, and 14 of the 60 came out metastable or at or beyond a band's edge. Against 18 measured binding energies HSE06 missed by 0.21 eV on average and by at most 0.74, nearly always binding too strongly. Other functionals' values weren't checked against measurements. Levels in wide-gap oxides and nitrides are probably less sure, since they move with the share of exact exchange. The large cell moved about 95% of r²SCAN's levels and bindings by 0.09 eV or less, though it tends to move a layered host's further. Searching 61 defects again, with three times the random moves, found a lower state in HSE06 for 5 of them, by 0.2 to 0.5 eV, and at 7 of 183 stable charges.", "definitions": "The two parts are nearest neighbours of their kinds of site, and an interstitial lies beside its partner or on an atom beside it. A binding energy is the separate parts' energy less the pair's, so it's positive where they attract. At a fixed charge the parts share it in the cheapest way that their counted states allow, which may leave a hole (h⁺) or an electron (e⁻) to the crystal. At a given Fermi level each has its own stable charge, and electrons come and go at that level. A neutral defect is the lowest of its neutral state and its charged ones with their carriers given to the crystal, at the band's edge or self-trapped. Each charge has the lowest sites, shape and spin that were found for it, so a level may join states on unlike sites. Levels are thermodynamic. Stable charges, structures and unlabelled values are HSE06's. A level at or just beyond an edge is of a localised state, and may lie inside the real gap, above all where HSE06's is too narrow. Another functional's values are for the same charges, from its own valence band, and may lie outside its own gap. They're left out where no such state was obtained in it, or its lowest isn't counted. A state isn't counted if a carrier has over 30% of its weight spread on the far half of the atoms, so shallow, hydrogen-like levels are missing, and such a donor or acceptor shows as charged across the gap. Nor is one in which the host breaks down at an extreme charge, by joining its anions with more holes than the parts bring or by further atoms leaving their sites, though most that have a milder charge's shape do count, as do most pairs with v_O at +2. Such states weren't searched in full. A state's energy is its cell's less the perfect cell's, with its electrons exchanged at the valence band's top and no reservoir for its atoms. Its nearest atoms are in Å from its middle. An atom's moment is the spin in its share of the cell, which can be a neighbour's dangling bond's. A small v is a vacancy.", "notes_with_values_in_HSE06_unless_they_name_another_method": ["Some of these results are doubtful; see the notes after them."], "band_gap_eV": {"HSE06": 3.14, "r2SCAN": 2.6}, "binding_energies": {"at_fixed_charge": [{"reaction": "Sc_Si(0) + C_i(+2) + h⁺ → Sc_Si–C_i(+3)", "binding_eV": {"HSE06": 1.36}}, {"reaction": "Sc_Si(-1) + C_i(+2) → Sc_Si–C_i(+1)", "binding_eV": {"HSE06": 1.69, "r2SCAN": 1.65, "r2SCAN_in_the_large_cell": 1.68}}, {"reaction": "Sc_Si(-1) + C_i(+1) → Sc_Si–C_i(0)", "binding_eV": {"HSE06": 1.1, "r2SCAN": 1.07, "r2SCAN_in_the_large_cell": 1.1}}, {"reaction": "Sc_Si(-1) + C_i(0) → Sc_Si–C_i(-1)", "binding_eV": {"HSE06": 0.62, "r2SCAN": 0.53, "r2SCAN_in_the_large_cell": 0.51}}, {"reaction": "Sc_Si(-1) + C_i(-1) → Sc_Si–C_i(-2)", "binding_eV": {"HSE06": 0.47, "r2SCAN": 0.42, "r2SCAN_in_the_large_cell": 0.51}}], "by_fermi_level_in_HSE06": [{"fermi_level": "the valence band's top", "reaction": "Sc_Si(0) + C_i(+2) → Sc_Si–C_i(+3) + e⁻", "binding_eV": {"HSE06": 1.36}}, {"fermi_level": "mid-gap", "reaction": "Sc_Si(-1) + C_i(0) → Sc_Si–C_i(+1) + 2 e⁻", "binding_eV": {"HSE06": 1.1}}, {"fermi_level": "the conduction band's bottom", "reaction": "Sc_Si(-1) + C_i(-2) → Sc_Si–C_i(-2) + e⁻", "binding_eV": {"HSE06": 0.11}}], "between_neutral_defects_in_HSE06": {"binding_eV": {"HSE06": 2.19}, "with_their_carriers_in_the_crystal": []}}, "stable_charges_in_HSE06": [3, 1, 0, -1, -2], "charge_transition_levels": [{"transition": "(+3/+1)", "above_valence_band_eV": {"HSE06": 0.07}, "below_conduction_band_in_HSE06_eV": 3.07}, {"transition": "(+1/0)", "above_valence_band_eV": {"HSE06": 1.58, "r2SCAN": 1.21, "r2SCAN_in_the_large_cell": 1.22}, "below_conduction_band_in_HSE06_eV": 1.56}, {"transition": "(0/-1)", "above_valence_band_eV": {"HSE06": 2.04, "r2SCAN": 1.69, "r2SCAN_in_the_large_cell": 1.69}, "below_conduction_band_in_HSE06_eV": 1.1}, {"transition": "(-1/-2)", "above_valence_band_eV": {"HSE06": 2.68, "r2SCAN": 2.29, "r2SCAN_in_the_large_cell": 2.23}, "below_conduction_band_in_HSE06_eV": 0.46}], "levels_of_metastable_charges_between": [{"transition": "(+3/+2)", "above_valence_band_eV": {"HSE06": 0.27}, "below_conduction_band_in_HSE06_eV": 2.87}], "parts_alone": {"Sc_Si": {"stable_charges_in_HSE06": [0, -1], "charge_transition_levels": [{"transition": "(0/-1)", "above_valence_band_eV": {"HSE06": 0.47, "r2SCAN": 0.23, "r2SCAN_in_the_large_cell": 0.2}, "below_conduction_band_in_HSE06_eV": 2.67}], "levels_at_or_just_beyond_an_edge_in_HSE06": [{"transition": "(+1/0)", "above_valence_band_eV": {"HSE06": -0.04, "r2SCAN": -0.22}, "below_conduction_band_in_HSE06_eV": 3.18}]}, "C_i": {"stable_charges_in_HSE06": [2, 1, 0, -1, -2], "charge_transition_levels": [{"transition": "(+2/+1)", "above_valence_band_eV": {"HSE06": 0.99, "r2SCAN": 0.63, "r2SCAN_in_the_large_cell": 0.63}, "below_conduction_band_in_HSE06_eV": 2.15}, {"transition": "(+1/0)", "above_valence_band_eV": {"HSE06": 1.56, "r2SCAN": 1.15, "r2SCAN_in_the_large_cell": 1.11}, "below_conduction_band_in_HSE06_eV": 1.58}, {"transition": "(0/-1)", "above_valence_band_eV": {"HSE06": 2.54, "r2SCAN": 2.18, "r2SCAN_in_the_large_cell": 2.23}, "below_conduction_band_in_HSE06_eV": 0.6}, {"transition": "(-1/-2)", "above_valence_band_eV": {"HSE06": 2.78, "r2SCAN": 2.41, "r2SCAN_in_the_large_cell": 2.27}, "below_conduction_band_in_HSE06_eV": 0.36}]}}, "states": [{"method": "HSE06, with r²SCAN's change to the finer mesh in its energy", "charge": 5, "stable_for_fermi_levels_eV": null, "net_spin_μB": 0, "structure": "One Sc lies between the sites, with 7 C at 1.99 to 2.66 Å and 2 Si at 2.63 Å. One C lies between the sites, with 2 C at 1.32 to 1.33 Å and 1 Sc at 2.16 Å. A 4-fold site of Si is empty, 1.02 Å from the Sc and 1.14 Å from the C. Those two atoms are 2.16 Å apart.", "energy_eV": {"HSE06": -1743.315}, "of_which_Kumagai_Oba_correction_eV": 4.519}, {"method": "HSE06, with r²SCAN's change to the finer mesh in its energy", "charge": 4, "stable_for_fermi_levels_eV": null, "net_spin_μB": 1, "structure": "One Sc lies between the sites, with 7 C at 1.98 to 2.59 Å and 4 Si at 2.39 to 2.63 Å. One C lies between the sites, with 2 C at 1.33 Å and 1 Sc at 2.35 Å. A 4-fold site of Si is empty, 1.48 Å from the Sc and 1.01 Å from the C. Those two atoms are 2.35 Å apart. Of the host's other atoms, these have drawn apart: Si–C from 1.89 to 2.70 Å. Its largest moments, in μB, are 0.60 on C.", "energy_eV": {"HSE06": -1744.45}, "of_which_Kumagai_Oba_correction_eV": 2.952}, {"method": "HSE06, with r²SCAN's change to the finer mesh in its energy", "charge": 3, "stable_for_fermi_levels_eV": [0.0, 0.07], "net_spin_μB": 0, "structure": "One Sc lies on a 4-fold site of Si, with 5 C at 2.09 to 2.94 Å. One C lies between the sites, with 3 C at 1.42 to 1.48 Å and 3 Si at 2.10 to 2.20 Å. Those two atoms are 3.64 Å apart.", "energy_eV": {"HSE06": -1744.887}, "of_which_Kumagai_Oba_correction_eV": 1.767, "nearest_atoms": ["Sc 1.55 0.90 0.31", "C -1.55 -0.90 -0.31", "C -0.32 -0.19 -0.28", "C -1.49 -2.37 -0.21", "C -2.80 -0.10 -0.21", "C 3.34 -0.04 -0.23", "C 1.64 2.91 -0.24", "Si -3.19 -1.85 0.59", "C 1.64 0.94 2.46", "Si -1.48 1.13 0.55", "Si 0.24 -1.85 0.55", "Si -2.99 0.05 -2.21", "Si -1.45 -2.62 -2.21"], "next_state_found": {"method": "HSE06, with r²SCAN's change to the finer mesh in its energy", "higher_by_eV": {"HSE06": 0.04}, "net_spin_μB": 0, "structure": "One C lies between the sites, with 2 C at 1.30 to 1.34 Å and 1 Sc at 2.13 Å. One Sc lies 0.88 Å from a 4-fold site of Si, with 6 C at 2.02 to 2.71 Å and 2 Si at 2.57 Å. Those two atoms are 2.13 Å apart. Of the host's other atoms, these have drawn apart: Si–C from 1.89 to 2.63 Å."}}, {"method": "HSE06, with r²SCAN's change to the finer mesh in its energy", "charge": 2, "stable_for_fermi_levels_eV": null, "net_spin_μB": 1, "structure": "One Sc lies on a 4-fold site of Si, with 5 C at 2.09 to 2.94 Å. One C lies between the sites, with 3 C at 1.46 to 1.55 Å and 3 Si at 2.06 to 2.21 Å. Those two atoms are 3.66 Å apart. Its largest moments, in μB, are 0.42 on C.", "energy_eV": {"HSE06": -1744.621}, "of_which_Kumagai_Oba_correction_eV": 0.892}, {"method": "HSE06, with r²SCAN's change to the finer mesh in its energy", "charge": 1, "stable_for_fermi_levels_eV": [0.07, 1.58], "net_spin_μB": 0, "structure": "One Sc lies 0.65 Å from a 4-fold site of Si, with 6 C at 2.07 to 2.71 Å and 3 Si at 2.68 Å. One C lies 0.75 Å from a 4-fold site of C, with 1 C at 1.25 Å, 1 Si at 1.82 Å and 1 Sc at 2.24 Å. Those two atoms are 2.24 Å apart. Of the host's other atoms, these have drawn apart: Si–C from 1.89 to 2.69 Å.", "energy_eV": {"HSE06": -1744.747}, "of_which_Kumagai_Oba_correction_eV": 0.277, "nearest_atoms": ["C 0.28 0.16 1.07", "Sc -0.28 -0.16 -1.07", "C -0.71 -0.41 1.59", "Si 1.58 0.91 2.11", "C 1.51 -1.19 -1.12", "C -0.27 1.91 -1.12", "C -2.07 -1.20 -1.09", "C -0.28 -0.16 -3.44"], "next_state_found": {"method": "HSE06", "higher_by_eV": {"HSE06": 0.47}, "net_spin_μB": 0, "structure": "One Sc lies on a 4-fold site of Si, with 4 C at 2.10 to 2.33 Å. One C lies 0.97 Å from a 4-fold site of Si, with 2 C at 1.37 to 1.44 Å and 1 Si at 1.72 Å. Those two atoms are 3.54 Å apart. Of the host's other atoms, these have drawn apart: Si–C from 1.89 to 2.89 Å."}}, {"method": "HSE06, with r²SCAN's change to the finer mesh in its energy", "charge": 0, "stable_for_fermi_levels_eV": [1.58, 2.04], "net_spin_μB": 1, "structure": "One Sc lies 0.43 Å from a 4-fold site of Si, with 6 C at 2.09 to 2.61 Å. One C lies 0.78 Å from a 4-fold site of C, with 1 C at 1.29 Å, 1 Si at 1.75 Å and 1 Sc at 2.18 Å. Those two atoms are 2.18 Å apart. Of the host's other atoms, these have drawn apart: Si–C from 1.89 to 2.82 Å. Its largest moments, in μB, are 0.33 on C, 0.22 on C and 0.14 on Sc.", "energy_eV": {"HSE06": -1743.164}, "of_which_Kumagai_Oba_correction_eV": 0, "nearest_atoms": ["C 0.33 0.19 1.02", "Sc -0.33 -0.19 -1.02", "C -0.77 -0.44 1.27", "Si 1.59 0.91 2.00", "C 1.48 -1.20 -1.30", "C -0.30 1.89 -1.30", "C -2.14 -1.23 -1.31", "Si -0.39 -2.13 1.95", "Si -2.04 0.73 1.95", "C -0.31 -0.18 -3.63", "C 1.30 2.61 1.30", "C 2.91 -0.17 1.30"], "next_state_found": {"method": "HSE06, with r²SCAN's change to the finer mesh in its energy", "higher_by_eV": {"HSE06": 0.15}, "net_spin_μB": 1, "structure": "One Sc lies on a 4-fold site of Si, with 5 C at 2.08 to 2.22 Å. One C lies 0.67 Å from a 4-fold site of C, with 1 C at 1.27 Å, 2 Si at 1.78 to 1.99 Å and 1 Sc at 2.22 Å. Those two atoms are 2.22 Å apart. Of the host's other atoms, these have drawn apart: Si–C from 1.88 to 2.82 Å. Its largest moments, in μB, are 0.28 on C and 0.28 on C."}}, {"method": "HSE06, with r²SCAN's change to the finer mesh in its energy", "charge": -1, "stable_for_fermi_levels_eV": [2.04, 2.68], "net_spin_μB": 0, "structure": "One Sc lies 0.34 Å from a 4-fold site of Si, with 6 C at 2.10 to 2.72 Å. One C lies 0.88 Å from a 4-fold site of C, with 1 C at 1.35 Å, 1 Si at 1.73 Å and 1 Sc at 2.10 Å. Those two atoms are 2.10 Å apart. Of the host's other atoms, these have drawn apart: Si–C from 1.89 to 2.83 Å.", "energy_eV": {"HSE06": -1741.122}, "of_which_Kumagai_Oba_correction_eV": 0.051, "nearest_atoms": ["C 0.37 0.21 0.96", "Sc -0.37 -0.21 -0.96", "C -0.78 -0.45 1.15", "Si 1.55 0.89 2.02", "C 1.45 -1.23 -1.34", "C -0.35 1.87 -1.34", "C -2.19 -1.26 -1.38", "C 1.27 2.60 1.29", "C 2.89 -0.19 1.29", "Si -0.43 -2.08 1.91", "Si -2.01 0.67 1.91"], "next_state_found": {"method": "HSE06, with r²SCAN's change to the finer mesh in its energy", "higher_by_eV": {"HSE06": 0.02}, "net_spin_μB": 0, "structure": "One Sc lies on a 4-fold site of Si, with 5 C at 2.09 to 2.19 Å. One C lies 0.70 Å from a 4-fold site of C, with 1 C at 1.32 Å, 2 Si at 1.76 to 1.90 Å and 1 Sc at 2.14 Å. Those two atoms are 2.14 Å apart. Of the host's other atoms, these have drawn apart: Si–C from 1.88 to 2.81 Å."}}, {"method": "HSE06, with r²SCAN's change to the finer mesh in its energy", "charge": -2, "stable_for_fermi_levels_eV": [2.68, 3.14], "net_spin_μB": 1, "structure": "One Sc lies on a 4-fold site of Si, with 5 C at 2.09 to 2.17 Å. One C lies 0.73 Å from a 4-fold site of C, with 1 C at 1.39 Å, 2 Si at 1.74 to 1.86 Å and 1 Sc at 2.11 Å. Those two atoms are 2.11 Å apart. Of the host's other atoms, these have drawn apart: Si–C from 1.88 to 2.83 Å. Its largest moments, in μB, are 0.26 on C, 0.26 on C and 0.14 on Sc.", "energy_eV": {"HSE06": -1738.439}, "of_which_Kumagai_Oba_correction_eV": 0.428, "nearest_atoms": ["C -0.35 -0.92 -0.37", "Sc 0.35 0.92 0.37", "C 1.04 -0.91 -0.37", "Si -1.45 -1.93 0.51", "Si 0.34 -0.91 -2.09", "C -1.45 1.85 -0.25", "C 2.15 1.86 -0.25", "C 0.35 0.79 2.53", "C -2.92 -0.98 -0.15"], "next_state_found": {"method": "HSE06, with r²SCAN's change to the finer mesh in its energy", "higher_by_eV": {"HSE06": 0.27}, "net_spin_μB": 1, "structure": "One Sc lies on a 4-fold site of Si, with 6 C at 2.05 to 2.82 Å. One C lies 0.85 Å from a 4-fold site of C, with 1 C at 1.39 Å, 1 Si at 1.69 Å and 1 Sc at 2.05 Å. Those two atoms are 2.05 Å apart. Of the host's other atoms, these have drawn apart: Si–C from 1.89 to 2.85 Å. Its largest moments, in μB, are 0.58 on C."}}, {"method": "HSE06, with r²SCAN's change to the finer mesh in its energy", "charge": -3, "stable_for_fermi_levels_eV": null, "net_spin_μB": 0, "structure": "One Sc lies on a 4-fold site of Si, with 5 C at 2.05 to 2.16 Å. One C lies 0.79 Å from a 4-fold site of C, with 1 C at 1.46 Å, 2 Si at 1.71 to 1.84 Å and 1 Sc at 2.05 Å. Those two atoms are 2.05 Å apart. Of the host's other atoms, these have drawn apart: C–Si from 1.88 to 2.83 Å.", "energy_eV": {"HSE06": -1735.036}, "of_which_Kumagai_Oba_correction_eV": 1.134}], "search": {"charges_tried": [-3, -2, -1, 0, 1, 2, 3, 4, 5], "r2SCAN_relaxations_in_the_small_cell": 594, "r2SCAN_relaxations_in_the_main_cell": 61, "HSE06_relaxations": 43}, "host_crystal": {"lattice": "relaxed in r²SCAN", "primitive_cell_Å": ["3.0775 0.0000 0.0000", "-1.5388 2.6652 0.0000", "0.0000 0.0000 10.0765"], "atoms_Å": ["Si 0.0000 0.0000 10.0762", "Si 0.0000 0.0000 5.0380", "Si 0.0000 1.7768 2.5194", "Si 1.5388 0.8884 7.5577", "C 0.0000 0.0000 1.8885", "C 0.0000 0.0000 6.9268", "C 0.0000 1.7768 4.4143", "C 1.5388 0.8884 9.4526"], "static_permittivity_in_r2SCAN_xx_yy_zz": [9.7, 9.7, 10.4], "supercells": {"small": {"atoms": 96, "nearest_image_Å": 10.7}, "main": {"atoms": 160, "nearest_image_Å": 12.3, "matrix": [[0, 4, 0], [2, -1, -1], [-5, -2, 0]], "k_point": [0.188, 0.145, 0.25]}, "large": {"atoms": 320, "nearest_image_Å": 15.9}}}, "notes_on_the_results": {"notes_with_values_in_HSE06_unless_they_name_another_method": ["Sc_Si–C_i(+3) is metastable: in r²SCAN the same atoms are 0.81 eV lower as another defect, which isn't counted and wasn't itself searched. There: One C lies 0.52 Å from a 4-fold site of Si, with 3 C at 1.48 to 1.63 Å and 1 Sc at 2.19 Å. One Sc lies between the sites, with 7 C at 1.97 to 2.61 Å and 4 Si at 2.35 to 2.49 Å. Those two atoms are 2.19 Å apart.", "Sc_Si–C_i(+3) fits a point charge poorly, so its correction may be off by 0.2 eV, by a rough estimate.", "Sc_Si(+1) has another spin within 0.1 eV, so its spin is undecided.", "C_i(0) has another spin within 0.1 eV, so its spin is undecided."]}, "run_times": ["search of many r²SCAN relaxations, four at a time, in the small cell, 14 runs (96 to 97 atoms): 622 to 1,683 s each on 16 vCPUs (AMD EPYC, Intel Xeon).", "r²SCAN relaxation, in the main cell, 62 runs: 28 to 235 s each on 8 vCPUs (AMD EPYC, Intel Xeon).", "HSE06 band edges, in the primitive cell (8 atoms): 8 s on 32 vCPUs (AMD EPYC).", "r²SCAN band edges, in the primitive cell, 2 runs (8 atoms): 6 to 10 s each on 32 vCPUs (AMD EPYC).", "HSE06 relaxation, in the main cell, 44 runs: 5 to 25 s each on one H100.", "r²SCAN single point, in the main cell on 2×2×2 k-points, 40 runs: 29 to 209 s each on 16 vCPUs (AMD EPYC, Intel Xeon).", "r²SCAN single point, in the main cell, 20 runs: 22 to 61 s each on 8 vCPUs (AMD EPYC).", "r²SCAN relaxation, in the large cell: 31 s on 32 vCPUs (AMD EPYC).", "r²SCAN relaxation, in the large cell, 5 runs: 5 to 7 s each on one H100."]}